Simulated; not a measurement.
{"material": "amorphous Ga₀.₉Sc₀.₁O₁.₅ on GaN", "family": "amorphous insulators on GaN and silicon carbide", "design": {"channel": "GaN", "host": "Ga", "guest": "Sc", "share": 0.1, "nitrogen": 0}, "what": "one periodic stack of amorphous Ga₀.₉Sc₀.₁O₁.₅ and GaN(0001), with two interfaces", "formula": "Ga165Sc5H18N120O84", "method": "Quenched from the melt with the learned potential PET-MAD, and partly relaxed in r²SCAN with the channel's inner planes held. The barriers use this stack's line-up, HSE06 edges for the channel, and dielectric-dependent PBE0 edges for the vibrating glass. The channel is two mirrored halves, whose backs are capped with hydrogen and face each other across a gap.", "check_against_measurements": {"summary": "Barriers for holes were compared with 18 photoemission values from three groups, mostly of simple oxides on GaN. A change of insulator within one group's values was 0.63 eV off, against 1.03 eV for predicting no change, but among the metal oxides alone it was hardly better than predicting no change. Barriers for electrons failed the same check (1.6 eV off, no better than no change), and oxynitrides, the interface's own dipole and the other properties are unchecked.", "properties": {"barrier for holes": {"bar": "missed, with an error in a change of 0.63 eV, where 0.5 was allowed and predicting no change gives 1.03", "least_change_taken_as_resolved": "0.65 eV"}}, "failed": {"barrier for electrons": "an error in a change of 1.63 eV, against a bar of 0.50 and 1.60 for predicting no change"}}, "known_limit": "Against 12 measured cases on GaN and SiC, ten of this method's conduction edges were within about 0.8 eV, as often high as low. MgO's was about 3 eV too low, and that of an oxide of Al and Ti 1.5 eV too high. So a change in the barrier for electrons between insulators was no better than predicting none.", "caveats": ["By our own rule, a cell is partly crystallised if its cations' strongest Bragg peak is over half a perfect crystal's. Glassy ones have 0.15 to 0.4 of it, and some lie between.", "The hybrid's gaps of these glasses can miss those of real films by about 2 eV either way. Silica's is 9.9 eV against a measured 8.9 (Afanas'ev and Stesmans, 2000), and MgO's barriers on GaN are 2.3 eV for holes and 0.1 for electrons, against a measured 1.2 and 2.8 (Supardan and colleagues, 2019)."], "against_photoemission": "This very pair wasn't compared. In the check's Ga₂O₃ on GaN, the insulator's conduction edge over the channel's valence edge is 0.38 eV below one group's measured value, and the barrier for holes is within 0.1 eV of one group's measured value. This design may miss by another amount.", "quench_ps": 13.8, "partly_crystallised": false, "strongest_bragg_peak_of_the_cations": 0.272, "barriers_ev": {"electrons": 1.133, "holes": 0.581}, "r2scan_gap_at_one_k_point_ev": 1.413, "largest_force_left_ev_angstrom": 0.04, "structure_from_learned_potential": {"lattice_angstrom": [[9.567, 5.524, 0.0], [-9.567, 5.524, 0.0], [0.0, 0.0, 47.921]], "sites_fractional": [["Ga", 0.0044, 0.5003, 0.5865], ["Ga", 0.1717, 0.8335, 0.5854], ["Ga", 0.0081, 0.0009, 0.5847], ["Ga", 0.1717, 0.3306, 0.5849], ["Ga", 0.3348, 0.6632, 0.5867], ["Ga", 0.3389, 0.1695, 0.5856], ["Ga", 0.5077, 0.5028, 0.5823], ["Ga", 0.6687, 0.8347, 0.5829], ["Ga", 0.4992, 0.9999, 0.5859], ["Ga", 0.6689, 0.3347, 0.5846], ["Ga", 0.8392, 0.6718, 0.584], ["Ga", 0.8333, 0.1634, 0.5848], ["N", 0.1693, 0.665, 0.5726], ["N", 0.3363, 0.0022, 0.5724], ["N", 0.1729, 0.1669, 0.5712], ["N", 0.3376, 0.4996, 0.5717], ["N", 0.4991, 0.833, 0.5724], ["N", 0.5034, 0.3332, 0.5713], ["N", 0.6722, 0.671, 0.5704], ["N", 0.8391, 0.0009, 0.5722], ["N", 0.667, 0.1657, 0.572], ["N", 0.8374, 0.5019, 0.5726], ["N", 0.0069, 0.8345, 0.5712], ["N", 0.0024, 0.3314, 0.573], ["Ga", 0.167, 0.6663, 0.5317], ["Ga", 0.3336, 0.0003, 0.5315], ["Ga", 0.1677, 0.1668, 0.531], ["Ga", 0.3335, 0.5003, 0.5312], ["Ga", 0.4988, 0.833, 0.5314], ["Ga", 0.5, 0.3326, 0.5308], ["Ga", 0.6677, 0.6674, 0.5303], ["Ga", 0.8347, 0.0005, 0.5311], ["Ga", 0.6662, 0.1662, 0.5313], ["Ga", 0.8342, 0.5004, 0.5315], ["Ga", 0.0013, 0.8337, 0.531], ["Ga", 0.0005, 0.3334, 0.5317], ["N", 0.0, 0.5, 0.5179], ["N", 0.1667, 0.8333, 0.5179], ["N", 0.0, 0.0, 0.5179], ["N", 0.1667, 0.3333, 0.5179], ["N", 0.3333, 0.6667, 0.5179], ["N", 0.3333, 0.1667, 0.5179], ["N", 0.5, 0.5, 0.5179], ["N", 0.6667, 0.8333, 0.5179], ["N", 0.5, 0.0, 0.5179], ["N", 0.6667, 0.3333, 0.5179], ["N", 0.8333, 0.6667, 0.5179], ["N", 0.8333, 0.1667, 0.5179], ["Ga", 0.0, 0.5, 0.4771], ["Ga", 0.1667, 0.8333, 0.4771], ["Ga", 0.0, 0.0, 0.4771], ["Ga", 0.1667, 0.3333, 0.4771], ["Ga", 0.3333, 0.6667, 0.4771], ["Ga", 0.3333, 0.1667, 0.4771], ["Ga", 0.5, 0.5, 0.4771], ["Ga", 0.6667, 0.8333, 0.4771], ["Ga", 0.5, 0.0, 0.4771], ["Ga", 0.6667, 0.3333, 0.4771], ["Ga", 0.8333, 0.6667, 0.4771], ["Ga", 0.8333, 0.1667, 0.4771], ["N", 0.1667, 0.6667, 0.4637], ["N", 0.3333, 1.0, 0.4637], ["N", 0.1667, 0.1667, 0.4637], ["N", 0.3333, 0.5, 0.4637], ["N", 0.5, 0.8333, 0.4637], ["N", 0.5, 0.3333, 0.4637], ["N", 0.6667, 0.6667, 0.4637], ["N", 0.8333, 1.0, 0.4637], ["N", 0.6667, 0.1667, 0.4637], ["N", 0.8333, 0.5, 0.4637], ["N", 0.0, 0.8333, 0.4637], ["N", 1.0, 0.3333, 0.4637], ["Ga", 0.1667, 0.6667, 0.4229], ["Ga", 0.3333, 1.0, 0.4229], ["Ga", 0.1667, 0.1667, 0.4229], ["Ga", 0.3333, 0.5, 0.4229], ["Ga", 0.5, 0.8333, 0.4229], ["Ga", 0.5, 0.3333, 0.4229], ["Ga", 0.6667, 0.6667, 0.4229], ["Ga", 0.8333, 1.0, 0.4229], ["Ga", 0.6667, 0.1667, 0.4229], ["Ga", 0.8333, 0.5, 0.4229], ["Ga", 0.0, 0.8333, 0.4229], ["Ga", 1.0, 0.3333, 0.4229], ["N", 0.0, 0.5, 0.4095], ["N", 0.1667, 0.8333, 0.4095], ["N", 0.0, 0.0, 0.4095], ["N", 0.1667, 0.3333, 0.4095], ["N", 0.3333, 0.6667, 0.4095], ["N", 0.3333, 0.1667, 0.4095], ["N", 0.5, 0.5, 0.4095], ["N", 0.6667, 0.8333, 0.4095], ["N", 0.5, 0.0, 0.4095], ["N", 0.6667, 0.3333, 0.4095], ["N", 0.8333, 0.6667, 0.4095], ["N", 0.8333, 0.1667, 0.4095], ["Ga", 0.0, 0.5, 0.3687], ["Ga", 0.1667, 0.8333, 0.3687], ["Ga", 0.0, 0.0, 0.3687], ["Ga", 0.1667, 0.3333, 0.3687], ["Ga", 0.3333, 0.6667, 0.3687], ["Ga", 0.3333, 0.1667, 0.3687], ["Ga", 0.5, 0.5, 0.3687], ["Ga", 0.6667, 0.8333, 0.3687], ["Ga", 0.5, 0.0, 0.3687], ["Ga", 0.6667, 0.3333, 0.3687], ["Ga", 0.8333, 0.6667, 0.3687], ["Ga", 0.8333, 0.1667, 0.3687], ["N", 0.1667, 0.6667, 0.3553], ["N", 0.3333, 1.0, 0.3553], ["N", 0.1667, 0.1667, 0.3553], ["N", 0.3333, 0.5, 0.3553], ["N", 0.5, 0.8333, 0.3553], ["N", 0.5, 0.3333, 0.3553], ["N", 0.6667, 0.6667, 0.3553], ["N", 0.8333, 1.0, 0.3553], ["N", 0.6667, 0.1667, 0.3553], ["N", 0.8333, 0.5, 0.3553], ["N", 0.0, 0.8333, 0.3553], ["N", 1.0, 0.3333, 0.3553], ["H", 0.3333, 1.0, 0.3341], ["H", 0.1667, 0.1667, 0.3341], ["H", 0.3333, 0.5, 0.3341], ["H", 0.5, 0.8333, 0.3341], ["H", 0.6667, 0.6667, 0.3341], ["H", 0.6667, 0.1667, 0.3341], ["H", 0.8333, 0.5, 0.3341], ["H", 0.0, 0.8333, 0.3341], ["H", 1.0, 0.3333, 0.3341], ["Ga", 0.0003, 0.5049, 0.9994], ["Ga", 0.1637, 0.8285, 0.0011], ["Ga", 0.9997, 0.9929, 0.0019], ["Ga", 0.1669, 0.3256, 0.9964], ["Ga", 0.3339, 0.6686, 0.9983], ["Ga", 0.3343, 0.1645, 0.0024], ["Ga", 0.5002, 0.5035, 0.9988], ["Ga", 0.6655, 0.8351, 0.9996], ["Ga", 0.495, 0.9992, 0.9998], ["Ga", 0.6692, 0.3374, 0.0008], ["Ga", 0.8334, 0.6698, 0.9995], ["Ga", 0.8343, 0.1663, 0.006], ["N", 0.1685, 0.664, 0.0138], ["N", 0.331, 0.9971, 0.0147], ["N", 0.1659, 0.1632, 0.0137], ["N", 0.3298, 0.4977, 0.0112], ["N", 0.4992, 0.8342, 0.0133], ["N", 0.501, 0.3364, 0.0134], ["N", 0.6653, 0.6684, 0.0129], ["N", 0.834, 0.9998, 0.014], ["N", 0.6661, 0.1671, 0.0128], ["N", 0.8332, 0.5022, 0.0138], ["N", 0.9986, 0.828, 0.015], ["N", 0.0023, 0.3351, 0.0116], ["Ga", 0.1677, 0.6666, 0.0541], ["Ga", 0.3328, 0.9991, 0.0547], ["Ga", 0.1667, 0.1668, 0.0542], ["Ga", 0.3329, 0.4999, 0.0529], ["Ga", 0.4994, 0.8328, 0.0538], ["Ga", 0.5003, 0.3346, 0.0542], ["Ga", 0.6665, 0.6665, 0.0538], ["Ga", 0.8331, 0.9983, 0.0551], ["Ga", 0.6649, 0.1665, 0.0547], ["Ga", 0.8339, 0.5011, 0.0541], ["Ga", 0.9999, 0.8319, 0.0548], ["Ga", 0.0028, 0.3358, 0.0539], ["N", 0.0, 0.5, 0.0676], ["N", 0.1667, 0.8333, 0.0676], ["N", 0.0, 0.0, 0.0676], ["N", 0.1667, 0.3333, 0.0676], ["N", 0.3333, 0.6667, 0.0676], ["N", 0.3333, 0.1667, 0.0676], ["N", 0.5, 0.5, 0.0676], ["N", 0.6667, 0.8333, 0.0676], ["N", 0.5, 0.0, 0.0676], ["N", 0.6667, 0.3333, 0.0676], ["N", 0.8333, 0.6667, 0.0676], ["N", 0.8333, 0.1667, 0.0676], ["Ga", 0.0, 0.5, 0.1084], ["Ga", 0.1667, 0.8333, 0.1084], ["Ga", 0.0, 0.0, 0.1084], ["Ga", 0.1667, 0.3333, 0.1084], ["Ga", 0.3333, 0.6667, 0.1084], ["Ga", 0.3333, 0.1667, 0.1084], ["Ga", 0.5, 0.5, 0.1084], ["Ga", 0.6667, 0.8333, 0.1084], ["Ga", 0.5, 0.0, 0.1084], ["Ga", 0.6667, 0.3333, 0.1084], ["Ga", 0.8333, 0.6667, 0.1084], ["Ga", 0.8333, 0.1667, 0.1084], ["N", 0.1667, 0.6667, 0.1218], ["N", 0.3333, 1.0, 0.1218], ["N", 0.1667, 0.1667, 0.1218], ["N", 0.3333, 0.5, 0.1218], ["N", 0.5, 0.8333, 0.1218], ["N", 0.5, 0.3333, 0.1218], ["N", 0.6667, 0.6667, 0.1218], ["N", 0.8333, 1.0, 0.1218], ["N", 0.6667, 0.1667, 0.1218], ["N", 0.8333, 0.5, 0.1218], ["N", 0.0, 0.8333, 0.1218], ["N", 1.0, 0.3333, 0.1218], ["Ga", 0.1667, 0.6667, 0.1626], ["Ga", 0.3333, 1.0, 0.1626], ["Ga", 0.1667, 0.1667, 0.1626], ["Ga", 0.3333, 0.5, 0.1626], ["Ga", 0.5, 0.8333, 0.1626], ["Ga", 0.5, 0.3333, 0.1626], ["Ga", 0.6667, 0.6667, 0.1626], ["Ga", 0.8333, 1.0, 0.1626], ["Ga", 0.6667, 0.1667, 0.1626], ["Ga", 0.8333, 0.5, 0.1626], ["Ga", 0.0, 0.8333, 0.1626], ["Ga", 1.0, 0.3333, 0.1626], ["N", 0.0, 0.5, 0.1759], ["N", 0.1667, 0.8333, 0.1759], ["N", 0.0, 0.0, 0.1759], ["N", 0.1667, 0.3333, 0.1759], ["N", 0.3333, 0.6667, 0.1759], ["N", 0.3333, 0.1667, 0.1759], ["N", 0.5, 0.5, 0.1759], ["N", 0.6667, 0.8333, 0.1759], ["N", 0.5, 0.0, 0.1759], ["N", 0.6667, 0.3333, 0.1759], ["N", 0.8333, 0.6667, 0.1759], ["N", 0.8333, 0.1667, 0.1759], ["Ga", 0.0, 0.5, 0.2168], ["Ga", 0.1667, 0.8333, 0.2168], ["Ga", 0.0, 0.0, 0.2168], ["Ga", 0.1667, 0.3333, 0.2168], ["Ga", 0.3333, 0.6667, 0.2168], ["Ga", 0.3333, 0.1667, 0.2168], ["Ga", 0.5, 0.5, 0.2168], ["Ga", 0.6667, 0.8333, 0.2168], ["Ga", 0.5, 0.0, 0.2168], ["Ga", 0.6667, 0.3333, 0.2168], ["Ga", 0.8333, 0.6667, 0.2168], ["Ga", 0.8333, 0.1667, 0.2168], ["N", 0.1667, 0.6667, 0.2301], ["N", 0.3333, 1.0, 0.2301], ["N", 0.1667, 0.1667, 0.2301], ["N", 0.3333, 0.5, 0.2301], ["N", 0.5, 0.8333, 0.2301], ["N", 0.5, 0.3333, 0.2301], ["N", 0.6667, 0.6667, 0.2301], ["N", 0.8333, 1.0, 0.2301], ["N", 0.6667, 0.1667, 0.2301], ["N", 0.8333, 0.5, 0.2301], ["N", 0.0, 0.8333, 0.2301], ["N", 1.0, 0.3333, 0.2301], ["H", 0.3333, 1.0, 0.2514], ["H", 0.1667, 0.1667, 0.2514], ["H", 0.3333, 0.5, 0.2514], ["H", 0.5, 0.8333, 0.2514], ["H", 0.6667, 0.6667, 0.2514], ["H", 0.6667, 0.1667, 0.2514], ["H", 0.8333, 0.5, 0.2514], ["H", 0.0, 0.8333, 0.2514], ["H", 1.0, 0.3333, 0.2514], ["O", 0.2284, 0.2757, 0.7617], ["O", 0.1563, 0.2845, 0.9597], ["O", 0.9234, 0.5527, 0.8651], ["O", 0.0908, 0.1807, 0.818], ["O", 0.3133, 0.6271, 0.6243], ["O", 0.4918, 0.9876, 0.6255], ["O", 0.7817, 0.492, 0.9101], ["Ga", 0.0666, 0.0075, 0.6934], ["Ga", 0.6107, 0.7875, 0.8909], ["O", 0.4551, 0.8318, 0.7276], ["Ga", 0.3021, 0.9867, 0.9439], ["O", 0.6828, 0.7108, 0.9176], ["Ga", 0.0766, 0.643, 0.8391], ["O", 0.7822, 0.5692, 0.716], ["O", 0.0357, 0.8491, 0.7169], ["O", 0.7965, 0.1508, 0.6237], ["Ga", 0.9099, 0.1077, 0.8894], ["O", 0.0353, 0.5549, 0.7001], ["O", 0.9543, 0.8083, 0.9059], ["Ga", 0.1099, 0.9616, 0.8905], ["Ga", 0.6495, 0.9821, 0.6391], ["Ga", 0.9588, 0.6709, 0.7011], ["Ga", 0.3135, 0.4805, 0.6423], ["Ga", 0.5307, 0.7417, 0.7428], ["O", 0.998, 0.6964, 0.6637], ["Sc", 0.1402, 0.625, 0.6576], ["O", 0.5285, 0.7754, 0.8538], ["Ga", 0.8261, 0.328, 0.6371], ["O", 0.3331, 0.2029, 0.8539], ["O", 0.5983, 0.0998, 0.7808], ["O", 0.7348, 0.28, 0.8332], ["O", 0.9082, 0.9021, 0.6705], ["O", 0.4082, 0.4126, 0.6633], ["O", 0.6455, 0.6687, 0.6741], ["Ga", 0.1845, 0.2366, 0.8524], ["Ga", 0.5046, 0.3211, 0.9486], ["Ga", 0.0903, 0.1192, 0.9424], ["Ga", 0.7452, 0.8489, 0.6897], ["Ga", 0.8395, 0.5232, 0.9458], ["O", 0.6437, 0.9323, 0.6762], ["O", 0.292, 0.072, 0.8], ["O", 0.4961, 0.482, 0.96], ["Sc", 0.9098, 0.8663, 0.7454], ["O", 0.4837, 0.9975, 0.9615], ["O", 0.7488, 0.0357, 0.8219], ["Ga", 0.749, 0.2191, 0.7621], ["Ga", 0.9058, 0.0688, 0.8017], ["O", 0.9169, 0.0441, 0.9245], ["Ga", 0.6441, 0.2279, 0.6917], ["O", 0.9911, 0.9585, 0.9647], ["O", 0.3487, 0.6963, 0.9594], ["O", 0.5523, 0.516, 0.6202], ["O", 0.2344, 0.9361, 0.8692], ["Ga", 0.5176, 0.3509, 0.6425], ["Ga", 0.8901, 0.7365, 0.8086], ["Ga", 0.1944, 0.1603, 0.6429], ["O", 0.828, 0.8657, 0.8118], ["O", 0.4899, 0.0645, 0.6821], ["O", 0.2033, 0.0634, 0.9224], ["O", 0.116, 0.5428, 0.916], ["Ga", 0.304, 0.0291, 0.8355], ["O", 0.174, 0.826, 0.9632], ["O", 0.1779, 0.8328, 0.6239], ["O", 0.4614, 0.0079, 0.8396], ["Ga", 0.5161, 0.8617, 0.9462], ["O", 0.557, 0.4341, 0.7443], ["Ga", 0.1911, 0.6884, 0.9391], ["O", 0.7073, 0.7992, 0.7274], ["O", 0.9979, 0.5411, 0.9623], ["O", 0.6687, 0.8549, 0.9618], ["Ga", 0.0334, 0.189, 0.7467], ["O", 0.6699, 0.3359, 0.6238], ["Ga", 0.6204, 0.1001, 0.8181], ["O", 0.6779, 0.359, 0.9619], ["O", 0.8251, 0.6733, 0.9609], ["Ga", 0.3304, 0.9566, 0.6497], ["Ga", 0.6807, 0.6864, 0.6369], ["Ga", 0.0155, 0.8457, 0.6428], ["O", 0.6612, 0.8344, 0.6221], ["O", 0.895, 0.1806, 0.7705], ["O", 0.2982, 0.8619, 0.9174], ["O", 0.2144, 0.3953, 0.8691], ["O", 0.4634, 0.3579, 0.9136], ["O", 0.0641, 0.3282, 0.7204], ["Ga", 0.2145, 0.3687, 0.6959], ["Ga", 0.8435, 0.8374, 0.9385], ["O", 0.0605, 0.09, 0.8749], ["Ga", 0.7122, 0.8662, 0.8399], ["O", 0.1998, 0.3149, 0.6225], ["O", 0.7557, 0.2547, 0.7235], ["O", 0.4394, 0.6064, 0.8957], ["O", 0.1908, 0.9966, 0.6643], ["Ga", 0.827, 0.4334, 0.8101], ["O", 0.2136, 0.6211, 0.8584], ["O", 0.3659, 0.1864, 0.6255], ["O", 0.4421, 0.5007, 0.8336], ["O", 0.5479, 0.8939, 0.9092], ["O", 0.0541, 0.7901, 0.8263], ["O", 0.4624, 0.6133, 0.7689], ["O", 0.7446, 0.549, 0.8134], ["O", 0.9666, 0.0442, 0.7207], ["O", 0.0117, 0.0282, 0.7731], ["Ga", 0.7439, 0.5223, 0.7545], ["O", 0.6242, 0.4059, 0.8642], ["O", 0.9225, 0.2832, 0.8836], ["O", 0.5921, 0.3514, 0.6784], ["O", 0.9898, 0.4784, 0.6252], ["O", 0.3682, 0.1593, 0.9644], ["O", 0.1944, 0.4793, 0.67], ["O", 0.8626, 0.7, 0.7691], ["Ga", 0.3704, 0.5817, 0.8571], ["Sc", 0.5674, 0.4935, 0.7004], ["Ga", 0.8416, 0.6457, 0.8852], ["Ga", 0.4678, 0.8934, 0.6933], ["Ga", 0.9338, 0.3688, 0.7063], ["Ga", 0.1011, 0.4613, 0.8837], ["O", 0.3142, 0.8039, 0.6702], ["O", 0.7677, 0.9476, 0.8749], ["Ga", 0.6141, 0.531, 0.8407], ["Ga", 0.4693, 0.2673, 0.8812], ["O", 0.3767, 0.4663, 0.7159], ["O", 0.7359, 0.6925, 0.8607], ["Sc", 0.7682, 0.3457, 0.875], ["O", 0.1547, 0.1948, 0.6792], ["O", 0.7896, 0.4002, 0.7715], ["O", 0.0121, 0.5156, 0.8112], ["O", 0.0513, 0.0113, 0.622], ["Ga", 0.189, 0.1441, 0.7903], ["Ga", 0.3962, 0.4398, 0.7541], ["O", 0.8189, 0.29, 0.6738], ["Ga", 0.5091, 0.5441, 0.9226], ["O", 0.8469, 0.7201, 0.6214], ["O", 0.545, 0.1575, 0.891], ["Sc", 0.4309, 0.9486, 0.8832]]}, "structure_after_r2scan": {"lattice_angstrom": [[9.567, 5.524, 0.0], [-9.567, 5.524, 0.0], [0.0, 0.0, 47.921]], "sites_fractional": [["Ga", 0.0028, 0.5005, 0.5868], ["Ga", 0.1702, 0.8335, 0.5859], ["Ga", 0.0069, 0.0009, 0.585], ["Ga", 0.1703, 0.3305, 0.5851], ["Ga", 0.3336, 0.6631, 0.587], ["Ga", 0.3373, 0.1694, 0.5858], ["Ga", 0.5068, 0.5027, 0.5827], ["Ga", 0.6674, 0.8344, 0.5833], ["Ga", 0.4976, 0.9997, 0.5862], ["Ga", 0.6672, 0.3345, 0.585], ["Ga", 0.8376, 0.6721, 0.5846], ["Ga", 0.832, 0.1634, 0.5851], ["N", 0.1681, 0.6651, 0.5728], ["N", 0.3351, 0.0022, 0.5726], ["N", 0.1718, 0.1669, 0.5712], ["N", 0.3367, 0.4993, 0.5719], ["N", 0.4981, 0.8331, 0.5724], ["N", 0.5021, 0.333, 0.5714], ["N", 0.671, 0.671, 0.5705], ["N", 0.8378, 0.0009, 0.5723], ["N", 0.6658, 0.1658, 0.5721], ["N", 0.836, 0.5022, 0.5728], ["N", 0.0056, 0.8345, 0.5714], ["N", 0.0012, 0.3315, 0.5732], ["Ga", 0.1668, 0.6664, 0.5319], ["Ga", 0.3335, 0.0004, 0.5317], ["Ga", 0.1677, 0.1668, 0.5311], ["Ga", 0.3334, 0.5003, 0.5313], ["Ga", 0.4987, 0.8331, 0.5316], ["Ga", 0.4999, 0.3326, 0.5309], ["Ga", 0.6677, 0.6675, 0.5304], ["Ga", 0.8346, 0.0005, 0.5313], ["Ga", 0.666, 0.1662, 0.5314], ["Ga", 0.8341, 0.5006, 0.5317], ["Ga", 0.0012, 0.8336, 0.5312], ["Ga", 0.0003, 0.3334, 0.5319], ["N", 0.0, 0.5, 0.5179], ["N", 0.1667, 0.8333, 0.5179], ["N", 0.0, 0.0, 0.5179], ["N", 0.1667, 0.3333, 0.5179], ["N", 0.3333, 0.6667, 0.5179], ["N", 0.3333, 0.1667, 0.5179], ["N", 0.5, 0.5, 0.5179], ["N", 0.6667, 0.8333, 0.5179], ["N", 0.5, 0.0, 0.5179], ["N", 0.6667, 0.3333, 0.5179], ["N", 0.8333, 0.6667, 0.5179], ["N", 0.8333, 0.1667, 0.5179], ["Ga", 0.0, 0.5, 0.4771], ["Ga", 0.1667, 0.8333, 0.4771], ["Ga", 0.0, 0.0, 0.4771], ["Ga", 0.1667, 0.3333, 0.4771], ["Ga", 0.3333, 0.6667, 0.4771], ["Ga", 0.3333, 0.1667, 0.4771], ["Ga", 0.5, 0.5, 0.4771], ["Ga", 0.6667, 0.8333, 0.4771], ["Ga", 0.5, 0.0, 0.4771], ["Ga", 0.6667, 0.3333, 0.4771], ["Ga", 0.8333, 0.6667, 0.4771], ["Ga", 0.8333, 0.1667, 0.4771], ["N", 0.1667, 0.6667, 0.4637], ["N", 0.3333, 1.0, 0.4637], ["N", 0.1667, 0.1667, 0.4637], ["N", 0.3333, 0.5, 0.4637], ["N", 0.5, 0.8333, 0.4637], ["N", 0.5, 0.3333, 0.4637], ["N", 0.6667, 0.6667, 0.4637], ["N", 0.8333, 1.0, 0.4637], ["N", 0.6667, 0.1667, 0.4637], ["N", 0.8333, 0.5, 0.4637], ["N", 0.0, 0.8333, 0.4637], ["N", 1.0, 0.3333, 0.4637], ["Ga", 0.1667, 0.6667, 0.4229], ["Ga", 0.3333, 1.0, 0.4229], ["Ga", 0.1667, 0.1667, 0.4229], ["Ga", 0.3333, 0.5, 0.4229], ["Ga", 0.5, 0.8333, 0.4229], ["Ga", 0.5, 0.3333, 0.4229], ["Ga", 0.6667, 0.6667, 0.4229], ["Ga", 0.8333, 1.0, 0.4229], ["Ga", 0.6667, 0.1667, 0.4229], ["Ga", 0.8333, 0.5, 0.4229], ["Ga", 0.0, 0.8333, 0.4229], ["Ga", 1.0, 0.3333, 0.4229], ["N", 0.0, 0.5, 0.4095], ["N", 0.1667, 0.8333, 0.4095], ["N", 0.0, 0.0, 0.4095], ["N", 0.1667, 0.3333, 0.4095], ["N", 0.3333, 0.6667, 0.4095], ["N", 0.3333, 0.1667, 0.4095], ["N", 0.5, 0.5, 0.4095], ["N", 0.6667, 0.8333, 0.4095], ["N", 0.5, 0.0, 0.4095], ["N", 0.6667, 0.3333, 0.4095], ["N", 0.8333, 0.6667, 0.4095], ["N", 0.8333, 0.1667, 0.4095], ["Ga", 0.0, 0.5, 0.3687], ["Ga", 0.1667, 0.8333, 0.3687], ["Ga", 0.0, 0.0, 0.3687], ["Ga", 0.1667, 0.3333, 0.3687], ["Ga", 0.3333, 0.6667, 0.3687], ["Ga", 0.3333, 0.1667, 0.3687], ["Ga", 0.5, 0.5, 0.3687], ["Ga", 0.6667, 0.8333, 0.3687], ["Ga", 0.5, 0.0, 0.3687], ["Ga", 0.6667, 0.3333, 0.3687], ["Ga", 0.8333, 0.6667, 0.3687], ["Ga", 0.8333, 0.1667, 0.3687], ["N", 0.1667, 0.6667, 0.3553], ["N", 0.3333, 1.0, 0.3553], ["N", 0.1667, 0.1667, 0.3553], ["N", 0.3333, 0.5, 0.3553], ["N", 0.5, 0.8333, 0.3553], ["N", 0.5, 0.3333, 0.3553], ["N", 0.6667, 0.6667, 0.3553], ["N", 0.8333, 1.0, 0.3553], ["N", 0.6667, 0.1667, 0.3553], ["N", 0.8333, 0.5, 0.3553], ["N", 0.0, 0.8333, 0.3553], ["N", 1.0, 0.3333, 0.3553], ["H", 0.3333, 1.0, 0.3341], ["H", 0.1667, 0.1667, 0.3341], ["H", 0.3333, 0.5, 0.3341], ["H", 0.5, 0.8333, 0.3341], ["H", 0.6667, 0.6667, 0.3341], ["H", 0.6667, 0.1667, 0.3341], ["H", 0.8333, 0.5, 0.3341], ["H", 0.0, 0.8333, 0.3341], ["H", 1.0, 0.3333, 0.3341], ["Ga", 0.9977, 0.5054, 0.9995], ["Ga", 0.1622, 0.8292, 0.0012], ["Ga", 0.9978, 0.9933, 0.0017], ["Ga", 0.1644, 0.3256, 0.9965], ["Ga", 0.3314, 0.6686, 0.9982], ["Ga", 0.3329, 0.1649, 0.0022], ["Ga", 0.4984, 0.5038, 0.9988], ["Ga", 0.6633, 0.8356, 0.9995], ["Ga", 0.493, 0.999, 0.9997], ["Ga", 0.667, 0.3376, 0.0007], ["Ga", 0.8315, 0.6704, 0.9993], ["Ga", 0.8326, 0.1666, 0.0058], ["N", 0.1667, 0.6645, 0.0138], ["N", 0.3297, 0.9978, 0.0147], ["N", 0.1646, 0.1633, 0.0137], ["N", 0.328, 0.4981, 0.0113], ["N", 0.4969, 0.834, 0.0134], ["N", 0.4993, 0.3366, 0.0135], ["N", 0.6638, 0.6691, 0.0129], ["N", 0.8323, 0.0001, 0.014], ["N", 0.6644, 0.1674, 0.0128], ["N", 0.8308, 0.5026, 0.0139], ["N", 0.9969, 0.8284, 0.0149], ["N", 0.0005, 0.3359, 0.0118], ["Ga", 0.1676, 0.6667, 0.054], ["Ga", 0.3326, 0.9993, 0.0546], ["Ga", 0.1666, 0.1667, 0.0541], ["Ga", 0.3326, 0.5, 0.0527], ["Ga", 0.4991, 0.8328, 0.0537], ["Ga", 0.5, 0.3346, 0.0541], ["Ga", 0.6664, 0.6666, 0.0536], ["Ga", 0.8329, 0.9983, 0.0549], ["Ga", 0.6646, 0.1665, 0.0545], ["Ga", 0.8335, 0.5013, 0.0541], ["Ga", 0.9996, 0.8319, 0.0547], ["Ga", 0.0026, 0.3359, 0.0538], ["N", 0.0, 0.5, 0.0676], ["N", 0.1667, 0.8333, 0.0676], ["N", 0.0, 0.0, 0.0676], ["N", 0.1667, 0.3333, 0.0676], ["N", 0.3333, 0.6667, 0.0676], ["N", 0.3333, 0.1667, 0.0676], ["N", 0.5, 0.5, 0.0676], ["N", 0.6667, 0.8333, 0.0676], ["N", 0.5, 0.0, 0.0676], ["N", 0.6667, 0.3333, 0.0676], ["N", 0.8333, 0.6667, 0.0676], ["N", 0.8333, 0.1667, 0.0676], ["Ga", 0.0, 0.5, 0.1084], ["Ga", 0.1667, 0.8333, 0.1084], ["Ga", 0.0, 0.0, 0.1084], ["Ga", 0.1667, 0.3333, 0.1084], ["Ga", 0.3333, 0.6667, 0.1084], ["Ga", 0.3333, 0.1667, 0.1084], ["Ga", 0.5, 0.5, 0.1084], ["Ga", 0.6667, 0.8333, 0.1084], ["Ga", 0.5, 0.0, 0.1084], ["Ga", 0.6667, 0.3333, 0.1084], ["Ga", 0.8333, 0.6667, 0.1084], ["Ga", 0.8333, 0.1667, 0.1084], ["N", 0.1667, 0.6667, 0.1218], ["N", 0.3333, 1.0, 0.1218], ["N", 0.1667, 0.1667, 0.1218], ["N", 0.3333, 0.5, 0.1218], ["N", 0.5, 0.8333, 0.1218], ["N", 0.5, 0.3333, 0.1218], ["N", 0.6667, 0.6667, 0.1218], ["N", 0.8333, 1.0, 0.1218], ["N", 0.6667, 0.1667, 0.1218], ["N", 0.8333, 0.5, 0.1218], ["N", 0.0, 0.8333, 0.1218], ["N", 1.0, 0.3333, 0.1218], ["Ga", 0.1667, 0.6667, 0.1626], ["Ga", 0.3333, 1.0, 0.1626], ["Ga", 0.1667, 0.1667, 0.1626], ["Ga", 0.3333, 0.5, 0.1626], ["Ga", 0.5, 0.8333, 0.1626], ["Ga", 0.5, 0.3333, 0.1626], ["Ga", 0.6667, 0.6667, 0.1626], ["Ga", 0.8333, 1.0, 0.1626], ["Ga", 0.6667, 0.1667, 0.1626], ["Ga", 0.8333, 0.5, 0.1626], ["Ga", 0.0, 0.8333, 0.1626], ["Ga", 1.0, 0.3333, 0.1626], ["N", 0.0, 0.5, 0.1759], ["N", 0.1667, 0.8333, 0.1759], ["N", 0.0, 0.0, 0.1759], ["N", 0.1667, 0.3333, 0.1759], ["N", 0.3333, 0.6667, 0.1759], ["N", 0.3333, 0.1667, 0.1759], ["N", 0.5, 0.5, 0.1759], ["N", 0.6667, 0.8333, 0.1759], ["N", 0.5, 0.0, 0.1759], ["N", 0.6667, 0.3333, 0.1759], ["N", 0.8333, 0.6667, 0.1759], ["N", 0.8333, 0.1667, 0.1759], ["Ga", 0.0, 0.5, 0.2168], ["Ga", 0.1667, 0.8333, 0.2168], ["Ga", 0.0, 0.0, 0.2168], ["Ga", 0.1667, 0.3333, 0.2168], ["Ga", 0.3333, 0.6667, 0.2168], ["Ga", 0.3333, 0.1667, 0.2168], ["Ga", 0.5, 0.5, 0.2168], ["Ga", 0.6667, 0.8333, 0.2168], ["Ga", 0.5, 0.0, 0.2168], ["Ga", 0.6667, 0.3333, 0.2168], ["Ga", 0.8333, 0.6667, 0.2168], ["Ga", 0.8333, 0.1667, 0.2168], ["N", 0.1667, 0.6667, 0.2301], ["N", 0.3333, 1.0, 0.2301], ["N", 0.1667, 0.1667, 0.2301], ["N", 0.3333, 0.5, 0.2301], ["N", 0.5, 0.8333, 0.2301], ["N", 0.5, 0.3333, 0.2301], ["N", 0.6667, 0.6667, 0.2301], ["N", 0.8333, 1.0, 0.2301], ["N", 0.6667, 0.1667, 0.2301], ["N", 0.8333, 0.5, 0.2301], ["N", 0.0, 0.8333, 0.2301], ["N", 1.0, 0.3333, 0.2301], ["H", 0.3333, 1.0, 0.2514], ["H", 0.1667, 0.1667, 0.2514], ["H", 0.3333, 0.5, 0.2514], ["H", 0.5, 0.8333, 0.2514], ["H", 0.6667, 0.6667, 0.2514], ["H", 0.6667, 0.1667, 0.2514], ["H", 0.8333, 0.5, 0.2514], ["H", 0.0, 0.8333, 0.2514], ["H", 1.0, 0.3333, 0.2514], ["O", 0.2196, 0.2796, 0.7624], ["O", 0.1469, 0.2818, 0.96], ["O", 0.9104, 0.5506, 0.865], ["O", 0.0797, 0.1834, 0.8185], ["O", 0.311, 0.6277, 0.6244], ["O", 0.4883, 0.9864, 0.6256], ["O", 0.7714, 0.4924, 0.9104], ["Ga", 0.0627, 0.0092, 0.694], ["Ga", 0.5998, 0.7867, 0.8908], ["O", 0.4568, 0.842, 0.728], ["Ga", 0.2953, 0.9884, 0.9437], ["O", 0.6728, 0.711, 0.9178], ["Ga", 0.0635, 0.6407, 0.8389], ["O", 0.7732, 0.569, 0.7161], ["O", 0.0277, 0.849, 0.7171], ["O", 0.7934, 0.1497, 0.6239], ["Ga", 0.8993, 0.1069, 0.8892], ["O", 0.0254, 0.5534, 0.7003], ["O", 0.944, 0.8073, 0.9057], ["Ga", 0.0998, 0.9612, 0.8905], ["Ga", 0.6455, 0.9811, 0.6392], ["Ga", 0.9507, 0.6711, 0.7016], ["Ga", 0.3055, 0.4802, 0.6428], ["Ga", 0.5274, 0.7474, 0.7433], ["O", 0.9925, 0.6981, 0.6643], ["Sc", 0.1312, 0.6242, 0.6584], ["O", 0.5168, 0.7731, 0.8537], ["Ga", 0.822, 0.3262, 0.6373], ["O", 0.3217, 0.2031, 0.8545], ["O", 0.5873, 0.0974, 0.7812], ["O", 0.7235, 0.2795, 0.8336], ["O", 0.9046, 0.9049, 0.6709], ["O", 0.4044, 0.4151, 0.6631], ["O", 0.6418, 0.6699, 0.6746], ["Ga", 0.1738, 0.2379, 0.8528], ["Ga", 0.5015, 0.3226, 0.9481], ["Ga", 0.0811, 0.1182, 0.942], ["Ga", 0.7412, 0.8502, 0.69], ["Ga", 0.8354, 0.5246, 0.9456], ["O", 0.6382, 0.932, 0.6762], ["O", 0.2826, 0.0752, 0.8008], ["O", 0.492, 0.4822, 0.9602], ["Sc", 0.9052, 0.8686, 0.7461], ["O", 0.4783, 0.9963, 0.9617], ["O", 0.7376, 0.0347, 0.8222], ["Ga", 0.7376, 0.2176, 0.7624], ["Ga", 0.8947, 0.0677, 0.8021], ["O", 0.9075, 0.0433, 0.9244], ["Ga", 0.6363, 0.2267, 0.6916], ["O", 0.9833, 0.9584, 0.9645], ["O", 0.3416, 0.6959, 0.9593], ["O", 0.5557, 0.5167, 0.6202], ["O", 0.225, 0.9358, 0.8695], ["Ga", 0.514, 0.3523, 0.6427], ["Ga", 0.8777, 0.7346, 0.8089], ["Ga", 0.1911, 0.1612, 0.6433], ["O", 0.8171, 0.8647, 0.8119], ["O", 0.4829, 0.0632, 0.6814], ["O", 0.1942, 0.0622, 0.9225], ["O", 0.0998, 0.5466, 0.9155], ["Ga", 0.2955, 0.0314, 0.8362], ["O", 0.1696, 0.8284, 0.9634], ["O", 0.1746, 0.8341, 0.6243], ["O", 0.4529, 0.0108, 0.8404], ["Ga", 0.51, 0.8613, 0.9461], ["O", 0.5478, 0.4377, 0.7444], ["Ga", 0.1834, 0.6894, 0.939], ["O", 0.704, 0.8042, 0.7278], ["O", 0.993, 0.5433, 0.9627], ["O", 0.6636, 0.8567, 0.9618], ["Ga", 0.0256, 0.1915, 0.7474], ["O", 0.666, 0.3338, 0.624], ["Ga", 0.6108, 0.0997, 0.8185], ["O", 0.6742, 0.3607, 0.9619], ["O", 0.8211, 0.6743, 0.9608], ["Ga", 0.3265, 0.957, 0.6502], ["Ga", 0.678, 0.6869, 0.6375], ["Ga", 0.012, 0.8479, 0.6434], ["O", 0.6575, 0.8337, 0.6223], ["O", 0.884, 0.1797, 0.7707], ["O", 0.2903, 0.8622, 0.9176], ["O", 0.2033, 0.3943, 0.8705], ["O", 0.4533, 0.3587, 0.9139], ["O", 0.0547, 0.3287, 0.7208], ["Ga", 0.2033, 0.3678, 0.6964], ["Ga", 0.8358, 0.8369, 0.9381], ["O", 0.0504, 0.0896, 0.8751], ["Ga", 0.7009, 0.8645, 0.84], ["O", 0.1956, 0.3149, 0.6227], ["O", 0.7451, 0.2528, 0.7237], ["O", 0.4287, 0.6067, 0.8962], ["O", 0.1869, 0.9976, 0.6647], ["Ga", 0.8133, 0.4322, 0.8103], ["O", 0.2003, 0.6182, 0.8581], ["O", 0.3625, 0.188, 0.6256], ["O", 0.4271, 0.4966, 0.8341], ["O", 0.5406, 0.896, 0.9092], ["O", 0.041, 0.788, 0.8268], ["O", 0.4545, 0.6167, 0.7688], ["O", 0.7303, 0.5472, 0.8133], ["O", 0.9657, 0.0477, 0.7214], ["O", 0.0041, 0.0299, 0.774], ["Ga", 0.7345, 0.5231, 0.7547], ["O", 0.6129, 0.4063, 0.8645], ["O", 0.9107, 0.2822, 0.8838], ["O", 0.5843, 0.35, 0.6786], ["O", 0.9851, 0.4781, 0.6254], ["O", 0.3652, 0.1609, 0.9642], ["O", 0.1854, 0.4785, 0.6702], ["O", 0.8539, 0.7005, 0.7694], ["Ga", 0.3579, 0.5805, 0.8575], ["Sc", 0.5584, 0.4924, 0.7006], ["Ga", 0.8296, 0.6447, 0.885], ["Ga", 0.4623, 0.8934, 0.6932], ["Ga", 0.9237, 0.368, 0.7067], ["Ga", 0.0884, 0.4609, 0.8837], ["O", 0.3076, 0.8023, 0.6706], ["O", 0.7571, 0.9468, 0.8749], ["Ga", 0.6004, 0.5292, 0.8407], ["Ga", 0.4581, 0.2681, 0.8815], ["O", 0.3668, 0.466, 0.7158], ["O", 0.7229, 0.6908, 0.8608], ["Sc", 0.7565, 0.3451, 0.8753], ["O", 0.1503, 0.1961, 0.6795], ["O", 0.7756, 0.3977, 0.7717], ["O", 0.9984, 0.5137, 0.811], ["O", 0.0485, 0.0129, 0.6223], ["Ga", 0.1798, 0.1477, 0.7911], ["Ga", 0.3866, 0.4428, 0.7541], ["O", 0.8116, 0.289, 0.6741], ["Ga", 0.5003, 0.5444, 0.9228], ["O", 0.8446, 0.723, 0.6217], ["O", 0.533, 0.1589, 0.8923], ["Sc", 0.4214, 0.9506, 0.8836]]}, "definitions": "The barrier for holes is the channel's valence edge less the insulator's, and that for electrons is the insulator's conduction edge less the channel's. By our own rule, the glass's valence edge passes over one filled level for every 20 anions, which in oxides usually puts it 0.2 to 0.7 eV under the highest, and with nitrogen can put it further. Its conduction edge passes over up to as many empty levels that are spread over fewer than ten atoms.", "run_times": ["r²SCAN and HSE06 on the channel's crystal (4 atoms): 11 s on 16 vCPUs (Intel Xeon).", "melt, quench and vibrations of the glass with PET-MAD, 6 runs (125 atoms): 2,678 to 3,683 s each on 4 vCPUs (AMD EPYC).", "r²SCAN relaxation of the glass in the DFT code, 6 runs (125 atoms): 161 to 437 s each on 16 vCPUs (AMD EPYC, Intel Xeon).", "levels of the glass in the DFT code, once with HSE06 and twice with dielectric-dependent PBE0, 6 runs (125 atoms): 468 to 979 s each on 16 vCPUs (AMD EPYC, Intel Xeon).", "melt and quench of the insulator on the channel with PET-MAD, 10 runs (302 atoms): 877 to 12,246 s each on 16 vCPUs (AMD EPYC, Intel Xeon).", "r²SCAN relaxation of the stack in the DFT code, 10 runs (392 atoms): 328 to 1,201 s each on 16 vCPUs (AMD EPYC, Intel Xeon)."]}